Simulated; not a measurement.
{"material": "amorphous Ge₀.₇Er₀.₃O₁.₈₅ on GaN", "family": "amorphous insulators on GaN and silicon carbide", "design": {"channel": "GaN", "host": "Ge", "guest": "Er", "share": 0.3, "nitrogen": 0}, "what": "one periodic stack of amorphous Ge₀.₇Er₀.₃O₁.₈₅ and GaN(0001), with two interfaces", "formula": "Er12Ga120Ge28H18N120O83", "method": "Quenched from the melt with the learned potential PET-MAD, and partly relaxed in r²SCAN (our DFT code) with the channel's inner planes held. The barriers use this stack's line-up, HSE06 edges for the channel, and dielectric-dependent PBE0 edges for the vibrating glass. The channel is two mirrored halves, whose backs are capped with hydrogen and face each other across a gap.", "check_against_measurements": {"summary": "Barriers for holes were compared with 18 photoemission values from three groups, mostly of simple oxides on GaN. A change of insulator within one group's values was 0.63 eV off, against 1.03 eV for predicting no change, but among the metal oxides alone it was hardly better than predicting no change. Barriers for electrons failed the same check (1.6 eV off, no better than no change), and oxynitrides, the interface's own dipole and the other properties are unchecked.", "properties": {"barrier for holes": {"bar": "missed, with an error in a change of 0.63 eV, where 0.5 was allowed and predicting no change gives 1.03", "least_change_taken_as_resolved": "0.65 eV"}}, "failed": {"barrier for electrons": "an error in a change of 1.63 eV, against a bar of 0.50 and 1.60 for predicting no change"}}, "known_limit": "Against 12 measured cases on GaN and SiC, ten of this method's conduction edges were within about 0.8 eV, as often high as low. MgO's was about 3 eV too low, and that of an oxide of Al and Ti 1.5 eV too high. So a change in the barrier for electrons between insulators was no better than predicting none. Where our DFT code holds a lanthanide's 4f shell in the core, it uses pslibrary's PAW files with an added f projector. That projector was set by agreement with VASP, so a repeat in VASP isn't wholly independent.", "caveats": ["The learned potential treated Er as Y. DFT has Er with its 4f shell in the core, so the edges leave out any 4f levels.", "By our own rule, a cell is partly crystallised if its cations' strongest Bragg peak is over half a perfect crystal's. Glassy ones have 0.15 to 0.4 of it, and some lie between.", "The hybrid's gaps of these glasses can miss those of real films by about 2 eV either way. Silica's is 9.9 eV against a measured 8.9 (Afanas'ev and Stesmans, 2000), and MgO's barriers on GaN are 2.3 eV for holes and 0.1 for electrons, against a measured 1.2 and 2.8 (Supardan and colleagues, 2019)."], "quench_ps": 13.8, "partly_crystallised": false, "strongest_bragg_peak_of_the_cations": 0.246, "barriers_ev": {"electrons": 1.061, "holes": 1.665}, "r2scan_gap_at_one_k_point_ev": 2.344, "largest_force_left_ev_angstrom": 0.065, "structure_from_learned_potential": {"lattice_angstrom": [[9.567, 5.524, 0.0], [-9.567, 5.524, 0.0], [0.0, 0.0, 48.116]], "sites_fractional": [["Ga", 0.0003, 0.5043, 0.5838], ["Ga", 0.1758, 0.8367, 0.5824], ["Ga", 0.0012, 0.0046, 0.5841], ["Ga", 0.1698, 0.3367, 0.5838], ["Ga", 0.3306, 0.6657, 0.5849], ["Ga", 0.3336, 0.1646, 0.5829], ["Ga", 0.5024, 0.4947, 0.5842], ["Ga", 0.6687, 0.8327, 0.583], ["Ga", 0.5072, 0.006, 0.5855], ["Ga", 0.6716, 0.3331, 0.5806], ["Ga", 0.8367, 0.667, 0.5772], ["Ga", 0.8359, 0.1669, 0.5823], ["N", 0.1685, 0.668, 0.5688], ["N", 0.3403, 0.0029, 0.5697], ["N", 0.1681, 0.1682, 0.57], ["N", 0.3387, 0.5022, 0.571], ["N", 0.4999, 0.8343, 0.5719], ["N", 0.5017, 0.3303, 0.5693], ["N", 0.6672, 0.6635, 0.5698], ["N", 0.8342, 0.9985, 0.5692], ["N", 0.6694, 0.164, 0.5687], ["N", 0.836, 0.5026, 0.5679], ["N", 0.0049, 0.8372, 0.5712], ["N", 0.0022, 0.3374, 0.5706], ["Ga", 0.1671, 0.6666, 0.5291], ["Ga", 0.3354, 0.001, 0.5294], ["Ga", 0.167, 0.1672, 0.5295], ["Ga", 0.3339, 0.5006, 0.53], ["Ga", 0.499, 0.8337, 0.5304], ["Ga", 0.4999, 0.3328, 0.5291], ["Ga", 0.6651, 0.6659, 0.5288], ["Ga", 0.8334, 0.9998, 0.5291], ["Ga", 0.6664, 0.165, 0.5289], ["Ga", 0.8342, 0.4993, 0.5279], ["Ga", 0.0024, 0.8356, 0.529], ["Ga", 0.0004, 0.3342, 0.5297], ["N", 0.0, 0.5, 0.5158], ["N", 0.1667, 0.8333, 0.5158], ["N", 0.0, 0.0, 0.5158], ["N", 0.1667, 0.3333, 0.5158], ["N", 0.3333, 0.6667, 0.5158], ["N", 0.3333, 0.1667, 0.5158], ["N", 0.5, 0.5, 0.5158], ["N", 0.6667, 0.8333, 0.5158], ["N", 0.5, 0.0, 0.5158], ["N", 0.6667, 0.3333, 0.5158], ["N", 0.8333, 0.6667, 0.5158], ["N", 0.8333, 0.1667, 0.5158], ["Ga", 0.0, 0.5, 0.4752], ["Ga", 0.1667, 0.8333, 0.4752], ["Ga", 0.0, 0.0, 0.4752], ["Ga", 0.1667, 0.3333, 0.4752], ["Ga", 0.3333, 0.6667, 0.4752], ["Ga", 0.3333, 0.1667, 0.4752], ["Ga", 0.5, 0.5, 0.4752], ["Ga", 0.6667, 0.8333, 0.4752], ["Ga", 0.5, 0.0, 0.4752], ["Ga", 0.6667, 0.3333, 0.4752], ["Ga", 0.8333, 0.6667, 0.4752], ["Ga", 0.8333, 0.1667, 0.4752], ["N", 0.1667, 0.6667, 0.4619], ["N", 0.3333, 1.0, 0.4619], ["N", 0.1667, 0.1667, 0.4619], ["N", 0.3333, 0.5, 0.4619], ["N", 0.5, 0.8333, 0.4619], ["N", 0.5, 0.3333, 0.4619], ["N", 0.6667, 0.6667, 0.4619], ["N", 0.8333, 1.0, 0.4619], ["N", 0.6667, 0.1667, 0.4619], ["N", 0.8333, 0.5, 0.4619], ["N", 0.0, 0.8333, 0.4619], ["N", 1.0, 0.3333, 0.4619], ["Ga", 0.1667, 0.6667, 0.4212], ["Ga", 0.3333, 1.0, 0.4212], ["Ga", 0.1667, 0.1667, 0.4212], ["Ga", 0.3333, 0.5, 0.4212], ["Ga", 0.5, 0.8333, 0.4212], ["Ga", 0.5, 0.3333, 0.4212], ["Ga", 0.6667, 0.6667, 0.4212], ["Ga", 0.8333, 1.0, 0.4212], ["Ga", 0.6667, 0.1667, 0.4212], ["Ga", 0.8333, 0.5, 0.4212], ["Ga", 0.0, 0.8333, 0.4212], ["Ga", 1.0, 0.3333, 0.4212], ["N", 0.0, 0.5, 0.4079], ["N", 0.1667, 0.8333, 0.4079], ["N", 0.0, 0.0, 0.4079], ["N", 0.1667, 0.3333, 0.4079], ["N", 0.3333, 0.6667, 0.4079], ["N", 0.3333, 0.1667, 0.4079], ["N", 0.5, 0.5, 0.4079], ["N", 0.6667, 0.8333, 0.4079], ["N", 0.5, 0.0, 0.4079], ["N", 0.6667, 0.3333, 0.4079], ["N", 0.8333, 0.6667, 0.4079], ["N", 0.8333, 0.1667, 0.4079], ["Ga", 0.0, 0.5, 0.3672], ["Ga", 0.1667, 0.8333, 0.3672], ["Ga", 0.0, 0.0, 0.3672], ["Ga", 0.1667, 0.3333, 0.3672], ["Ga", 0.3333, 0.6667, 0.3672], ["Ga", 0.3333, 0.1667, 0.3672], ["Ga", 0.5, 0.5, 0.3672], ["Ga", 0.6667, 0.8333, 0.3672], ["Ga", 0.5, 0.0, 0.3672], ["Ga", 0.6667, 0.3333, 0.3672], ["Ga", 0.8333, 0.6667, 0.3672], ["Ga", 0.8333, 0.1667, 0.3672], ["N", 0.1667, 0.6667, 0.3539], ["N", 0.3333, 1.0, 0.3539], ["N", 0.1667, 0.1667, 0.3539], ["N", 0.3333, 0.5, 0.3539], ["N", 0.5, 0.8333, 0.3539], ["N", 0.5, 0.3333, 0.3539], ["N", 0.6667, 0.6667, 0.3539], ["N", 0.8333, 1.0, 0.3539], ["N", 0.6667, 0.1667, 0.3539], ["N", 0.8333, 0.5, 0.3539], ["N", 0.0, 0.8333, 0.3539], ["N", 1.0, 0.3333, 0.3539], ["H", 0.3333, 1.0, 0.3327], ["H", 0.1667, 0.1667, 0.3327], ["H", 0.3333, 0.5, 0.3327], ["H", 0.5, 0.8333, 0.3327], ["H", 0.6667, 0.6667, 0.3327], ["H", 0.6667, 0.1667, 0.3327], ["H", 0.8333, 0.5, 0.3327], ["H", 0.0, 0.8333, 0.3327], ["H", 1.0, 0.3333, 0.3327], ["Ga", 0.0012, 0.5, 0.0017], ["Ga", 0.1645, 0.8306, 0.0012], ["Ga", 0.9961, 0.9988, 0.0033], ["Ga", 0.164, 0.3364, 0.999], ["Ga", 0.3306, 0.6669, 0.0003], ["Ga", 0.3289, 0.1641, 0.9999], ["Ga", 0.5006, 0.4994, 0.0008], ["Ga", 0.6562, 0.829, 0.9985], ["Ga", 0.4953, 0.9965, 0.998], ["Ga", 0.6669, 0.3338, 1.0], ["Ga", 0.831, 0.6685, 0.9995], ["Ga", 0.8335, 0.1677, 0.9981], ["N", 0.1658, 0.667, 0.0144], ["N", 0.3323, 0.0005, 0.0131], ["N", 0.165, 0.1699, 0.0133], ["N", 0.3331, 0.4999, 0.0131], ["N", 0.4958, 0.8328, 0.0133], ["N", 0.4972, 0.3289, 0.0132], ["N", 0.6638, 0.6686, 0.0134], ["N", 0.8256, 0.9969, 0.0123], ["N", 0.6646, 0.1647, 0.0117], ["N", 0.8335, 0.5019, 0.0133], ["N", 0.9967, 0.8312, 0.0143], ["N", 0.9975, 0.3299, 0.0139], ["Ga", 0.1669, 0.6669, 0.0544], ["Ga", 0.334, 0.0004, 0.0536], ["Ga", 0.1673, 0.1682, 0.054], ["Ga", 0.3333, 0.5, 0.0537], ["Ga", 0.4997, 0.8335, 0.0536], ["Ga", 0.4997, 0.3324, 0.0538], ["Ga", 0.6666, 0.6676, 0.0537], ["Ga", 0.8312, 0.9996, 0.0535], ["Ga", 0.6664, 0.1661, 0.0529], ["Ga", 0.8335, 0.5006, 0.0538], ["Ga", 0.9993, 0.8321, 0.0544], ["Ga", 0.9997, 0.3321, 0.054], ["N", 0.0, 0.5, 0.0673], ["N", 0.1667, 0.8333, 0.0673], ["N", 0.0, 0.0, 0.0673], ["N", 0.1667, 0.3333, 0.0673], ["N", 0.3333, 0.6667, 0.0673], ["N", 0.3333, 0.1667, 0.0673], ["N", 0.5, 0.5, 0.0673], ["N", 0.6667, 0.8333, 0.0673], ["N", 0.5, 0.0, 0.0673], ["N", 0.6667, 0.3333, 0.0673], ["N", 0.8333, 0.6667, 0.0673], ["N", 0.8333, 0.1667, 0.0673], ["Ga", 0.0, 0.5, 0.108], ["Ga", 0.1667, 0.8333, 0.108], ["Ga", 0.0, 0.0, 0.108], ["Ga", 0.1667, 0.3333, 0.108], ["Ga", 0.3333, 0.6667, 0.108], ["Ga", 0.3333, 0.1667, 0.108], ["Ga", 0.5, 0.5, 0.108], ["Ga", 0.6667, 0.8333, 0.108], ["Ga", 0.5, 0.0, 0.108], ["Ga", 0.6667, 0.3333, 0.108], ["Ga", 0.8333, 0.6667, 0.108], ["Ga", 0.8333, 0.1667, 0.108], ["N", 0.1667, 0.6667, 0.1213], ["N", 0.3333, 1.0, 0.1213], ["N", 0.1667, 0.1667, 0.1213], ["N", 0.3333, 0.5, 0.1213], ["N", 0.5, 0.8333, 0.1213], ["N", 0.5, 0.3333, 0.1213], ["N", 0.6667, 0.6667, 0.1213], ["N", 0.8333, 1.0, 0.1213], ["N", 0.6667, 0.1667, 0.1213], ["N", 0.8333, 0.5, 0.1213], ["N", 0.0, 0.8333, 0.1213], ["N", 1.0, 0.3333, 0.1213], ["Ga", 0.1667, 0.6667, 0.1619], ["Ga", 0.3333, 1.0, 0.1619], ["Ga", 0.1667, 0.1667, 0.1619], ["Ga", 0.3333, 0.5, 0.1619], ["Ga", 0.5, 0.8333, 0.1619], ["Ga", 0.5, 0.3333, 0.1619], ["Ga", 0.6667, 0.6667, 0.1619], ["Ga", 0.8333, 1.0, 0.1619], ["Ga", 0.6667, 0.1667, 0.1619], ["Ga", 0.8333, 0.5, 0.1619], ["Ga", 0.0, 0.8333, 0.1619], ["Ga", 1.0, 0.3333, 0.1619], ["N", 0.0, 0.5, 0.1752], ["N", 0.1667, 0.8333, 0.1752], ["N", 0.0, 0.0, 0.1752], ["N", 0.1667, 0.3333, 0.1752], ["N", 0.3333, 0.6667, 0.1752], ["N", 0.3333, 0.1667, 0.1752], ["N", 0.5, 0.5, 0.1752], ["N", 0.6667, 0.8333, 0.1752], ["N", 0.5, 0.0, 0.1752], ["N", 0.6667, 0.3333, 0.1752], ["N", 0.8333, 0.6667, 0.1752], ["N", 0.8333, 0.1667, 0.1752], ["Ga", 0.0, 0.5, 0.2159], ["Ga", 0.1667, 0.8333, 0.2159], ["Ga", 0.0, 0.0, 0.2159], ["Ga", 0.1667, 0.3333, 0.2159], ["Ga", 0.3333, 0.6667, 0.2159], ["Ga", 0.3333, 0.1667, 0.2159], ["Ga", 0.5, 0.5, 0.2159], ["Ga", 0.6667, 0.8333, 0.2159], ["Ga", 0.5, 0.0, 0.2159], ["Ga", 0.6667, 0.3333, 0.2159], ["Ga", 0.8333, 0.6667, 0.2159], ["Ga", 0.8333, 0.1667, 0.2159], ["N", 0.1667, 0.6667, 0.2292], ["N", 0.3333, 1.0, 0.2292], ["N", 0.1667, 0.1667, 0.2292], ["N", 0.3333, 0.5, 0.2292], ["N", 0.5, 0.8333, 0.2292], ["N", 0.5, 0.3333, 0.2292], ["N", 0.6667, 0.6667, 0.2292], ["N", 0.8333, 1.0, 0.2292], ["N", 0.6667, 0.1667, 0.2292], ["N", 0.8333, 0.5, 0.2292], ["N", 0.0, 0.8333, 0.2292], ["N", 1.0, 0.3333, 0.2292], ["H", 0.3333, 1.0, 0.2504], ["H", 0.1667, 0.1667, 0.2504], ["H", 0.3333, 0.5, 0.2504], ["H", 0.5, 0.8333, 0.2504], ["H", 0.6667, 0.6667, 0.2504], ["H", 0.6667, 0.1667, 0.2504], ["H", 0.8333, 0.5, 0.2504], ["H", 0.0, 0.8333, 0.2504], ["H", 1.0, 0.3333, 0.2504], ["Er", 0.0077, 0.7662, 0.8401], ["Er", 0.8596, 0.3496, 0.9338], ["O", 0.6816, 0.2996, 0.7175], ["O", 0.0202, 0.4585, 0.7468], ["O", 0.8856, 0.0322, 0.8937], ["O", 0.9402, 0.4758, 0.8009], ["O", 0.5032, 0.6398, 0.8713], ["O", 0.4099, 0.1589, 0.8351], ["O", 0.9604, 0.5458, 0.8572], ["O", 0.5086, 0.0834, 0.7934], ["Ge", 0.5168, 0.88, 0.9379], ["Ge", 0.5004, 0.1524, 0.7246], ["O", 0.3914, 0.0707, 0.6975], ["O", 0.8499, 0.1725, 0.9596], ["O", 0.6766, 0.8413, 0.7222], ["O", 0.3531, 0.6848, 0.786], ["O", 0.6693, 0.2454, 0.9006], ["O", 0.3232, 0.6709, 0.962], ["O", 0.0004, 0.5606, 0.6194], ["Ge", 0.1906, 0.0499, 0.8883], ["O", 0.2199, 0.8505, 0.62], ["Er", 0.8933, 0.3124, 0.7028], ["O", 0.2236, 0.579, 0.8674], ["O", 0.4472, 0.4781, 0.8081], ["O", 0.9869, 0.0045, 0.622], ["O", 0.8055, 0.9455, 0.6663], ["Ge", 0.8083, 0.4477, 0.8272], ["O", 0.6297, 0.5551, 0.7113], ["O", 0.2867, 0.2213, 0.8957], ["Ge", 0.4418, 0.3108, 0.6404], ["Ge", 0.6827, 0.5076, 0.9464], ["O", 0.8238, 0.1437, 0.6206], ["O", 0.7712, 0.2206, 0.6677], ["O", 0.2462, 0.0166, 0.774], ["O", 0.4736, 0.9763, 0.9601], ["O", 0.8038, 0.6669, 0.9616], ["Er", 0.3461, 0.8763, 0.7819], ["O", 0.0849, 0.9555, 0.9166], ["O", 0.6592, 0.8032, 0.6198], ["Ge", 0.1417, 0.9771, 0.9511], ["O", 0.6623, 0.4385, 0.8602], ["O", 0.2188, 0.4974, 0.6714], ["O", 0.969, 0.8464, 0.6976], ["O", 0.1507, 0.3174, 0.6213], ["Ge", 0.3958, 0.5563, 0.7821], ["O", 0.2737, 0.9529, 0.88], ["O", 0.5181, 0.4796, 0.9632], ["Ge", 0.5856, 0.1796, 0.8235], ["O", 0.5046, 0.9974, 0.7392], ["O", 0.9909, 0.2231, 0.7815], ["O", 0.5127, 0.4655, 0.6216], ["Ge", 0.7039, 0.7706, 0.6517], ["O", 0.0821, 0.7402, 0.7691], ["O", 0.5374, 0.0493, 0.6245], ["O", 0.8164, 0.6097, 0.8209], ["O", 0.6339, 0.3488, 0.8078], ["Ge", 0.6531, 0.9739, 0.7411], ["Er", 0.8344, 0.9925, 0.9375], ["Er", 0.3434, 0.3418, 0.9336], ["O", 0.0003, 0.9929, 0.9647], ["O", 0.1522, 0.838, 0.9633], ["Er", 0.3609, 0.9889, 0.6563], ["O", 0.2825, 0.6361, 0.6219], ["O", 0.2893, 0.1436, 0.9604], ["O", 0.6752, 0.9464, 0.7752], ["Ge", 0.1868, 0.526, 0.9449], ["O", 0.5469, 0.6162, 0.7609], ["O", 0.559, 0.4346, 0.9158], ["Ge", 0.8946, 0.9539, 0.8635], ["O", 0.9717, 0.958, 0.7533], ["O", 0.0747, 0.9965, 0.8592], ["O", 0.3353, 0.1553, 0.6213], ["O", 0.5343, 0.0261, 0.8487], ["O", 0.0237, 0.1977, 0.6686], ["O", 0.0944, 0.7228, 0.6659], ["Ge", 0.561, 0.6564, 0.7259], ["Er", 0.6167, 0.5893, 0.8415], ["O", 0.7595, 0.2674, 0.8383], ["Ge", 0.1913, 0.3407, 0.6561], ["Er", 0.4132, 0.2483, 0.7887], ["Ge", 0.6738, 0.2145, 0.6395], ["O", 0.8056, 0.6875, 0.6522], ["O", 0.6343, 0.8381, 0.9591], ["Ge", 0.9101, 0.0809, 0.6414], ["O", 0.8096, 0.5391, 0.7537], ["O", 0.866, 0.5394, 0.696], ["Er", 0.9316, 0.0118, 0.7109], ["O", 0.9375, 0.3137, 0.8883], ["O", 0.2998, 0.5045, 0.9173], ["Ge", 0.0861, 0.3354, 0.7553], ["O", 0.3278, 0.3131, 0.6661], ["O", 0.0264, 0.4884, 0.9645], ["O", 0.2629, 0.4054, 0.7648], ["O", 0.8293, 0.0244, 0.8393], ["Ge", 0.3693, 0.6324, 0.8903], ["O", 0.6574, 0.9955, 0.916], ["O", 0.5463, 0.6705, 0.6697], ["Ge", 0.3565, 0.9866, 0.8478], ["Ge", 0.9338, 0.7049, 0.6773], ["Ge", 0.6702, 0.3996, 0.8944], ["Ge", 0.0508, 0.4902, 0.8803], ["Ge", 0.3828, 0.6575, 0.678], ["O", 0.3621, 0.7956, 0.6681], ["Ge", 0.1583, 0.6799, 0.6349], ["O", 0.4036, 0.7812, 0.9101], ["O", 0.8209, 0.7751, 0.8595], ["O", 0.7373, 0.3473, 0.6155], ["Ge", 0.0672, 0.9007, 0.773], ["O", 0.8079, 0.516, 0.9172], ["O", 0.0785, 0.5373, 0.9166], ["Er", 0.74, 0.1188, 0.876], ["O", 0.987, 0.8919, 0.8051], ["O", 0.0579, 0.2614, 0.7222], ["O", 0.3995, 0.6319, 0.7142], ["O", 0.1846, 0.3686, 0.9603], ["Er", 0.8748, 0.0161, 0.794], ["O", 0.2438, 0.856, 0.8251], ["O", 0.7907, 0.1068, 0.7229], ["O", 0.467, 0.2537, 0.747], ["Ge", 0.7291, 0.4803, 0.7214], ["O", 0.5434, 0.2494, 0.6569], ["O", 0.6938, 0.3631, 0.9618], ["Ge", 0.9614, 0.5519, 0.7686]]}, "structure_after_r2scan": {"lattice_angstrom": [[9.567, 5.524, 0.0], [-9.567, 5.524, 0.0], [0.0, 0.0, 48.116]], "sites_fractional": [["Ga", 0.0046, 0.5057, 0.5855], ["Ga", 0.1769, 0.8356, 0.5829], ["Ga", 0.0017, 0.0044, 0.5844], ["Ga", 0.1704, 0.3366, 0.5837], ["Ga", 0.3328, 0.6654, 0.5847], ["Ga", 0.3341, 0.1645, 0.5829], ["Ga", 0.5026, 0.4946, 0.584], ["Ga", 0.6691, 0.8329, 0.5826], ["Ga", 0.5072, 0.0056, 0.5856], ["Ga", 0.674, 0.3343, 0.581], ["Ga", 0.8376, 0.6676, 0.5778], ["Ga", 0.837, 0.167, 0.5825], ["N", 0.1698, 0.668, 0.5691], ["N", 0.3408, 0.0029, 0.5699], ["N", 0.1688, 0.1678, 0.5701], ["N", 0.3393, 0.5012, 0.5707], ["N", 0.5013, 0.8353, 0.5716], ["N", 0.5033, 0.3303, 0.5696], ["N", 0.6678, 0.6636, 0.5699], ["N", 0.8354, 0.999, 0.5693], ["N", 0.6704, 0.1647, 0.5691], ["N", 0.8398, 0.5039, 0.5688], ["N", 0.0064, 0.8375, 0.5715], ["N", 0.003, 0.3377, 0.5708], ["Ga", 0.167, 0.6663, 0.5294], ["Ga", 0.3354, 0.0008, 0.5295], ["Ga", 0.167, 0.1672, 0.5296], ["Ga", 0.3339, 0.5004, 0.5299], ["Ga", 0.4991, 0.834, 0.5303], ["Ga", 0.5, 0.3327, 0.5292], ["Ga", 0.6653, 0.6659, 0.5288], ["Ga", 0.8337, 0.0002, 0.5292], ["Ga", 0.6664, 0.165, 0.5291], ["Ga", 0.835, 0.4996, 0.5284], ["Ga", 0.0026, 0.8357, 0.5292], ["Ga", 0.0006, 0.3346, 0.5299], ["N", 0.0, 0.5, 0.5158], ["N", 0.1667, 0.8333, 0.5158], ["N", 0.0, 0.0, 0.5158], ["N", 0.1667, 0.3333, 0.5158], ["N", 0.3333, 0.6667, 0.5158], ["N", 0.3333, 0.1667, 0.5158], ["N", 0.5, 0.5, 0.5158], ["N", 0.6667, 0.8333, 0.5158], ["N", 0.5, 0.0, 0.5158], ["N", 0.6667, 0.3333, 0.5158], ["N", 0.8333, 0.6667, 0.5158], ["N", 0.8333, 0.1667, 0.5158], ["Ga", 0.0, 0.5, 0.4752], ["Ga", 0.1667, 0.8333, 0.4752], ["Ga", 0.0, 0.0, 0.4752], ["Ga", 0.1667, 0.3333, 0.4752], ["Ga", 0.3333, 0.6667, 0.4752], ["Ga", 0.3333, 0.1667, 0.4752], ["Ga", 0.5, 0.5, 0.4752], ["Ga", 0.6667, 0.8333, 0.4752], ["Ga", 0.5, 0.0, 0.4752], ["Ga", 0.6667, 0.3333, 0.4752], ["Ga", 0.8333, 0.6667, 0.4752], ["Ga", 0.8333, 0.1667, 0.4752], ["N", 0.1667, 0.6667, 0.4619], ["N", 0.3333, 1.0, 0.4619], ["N", 0.1667, 0.1667, 0.4619], ["N", 0.3333, 0.5, 0.4619], ["N", 0.5, 0.8333, 0.4619], ["N", 0.5, 0.3333, 0.4619], ["N", 0.6667, 0.6667, 0.4619], ["N", 0.8333, 1.0, 0.4619], ["N", 0.6667, 0.1667, 0.4619], ["N", 0.8333, 0.5, 0.4619], ["N", 0.0, 0.8333, 0.4619], ["N", 1.0, 0.3333, 0.4619], ["Ga", 0.1667, 0.6667, 0.4212], ["Ga", 0.3333, 1.0, 0.4212], ["Ga", 0.1667, 0.1667, 0.4212], ["Ga", 0.3333, 0.5, 0.4212], ["Ga", 0.5, 0.8333, 0.4212], ["Ga", 0.5, 0.3333, 0.4212], ["Ga", 0.6667, 0.6667, 0.4212], ["Ga", 0.8333, 1.0, 0.4212], ["Ga", 0.6667, 0.1667, 0.4212], ["Ga", 0.8333, 0.5, 0.4212], ["Ga", 0.0, 0.8333, 0.4212], ["Ga", 1.0, 0.3333, 0.4212], ["N", 0.0, 0.5, 0.4079], ["N", 0.1667, 0.8333, 0.4079], ["N", 0.0, 0.0, 0.4079], ["N", 0.1667, 0.3333, 0.4079], ["N", 0.3333, 0.6667, 0.4079], ["N", 0.3333, 0.1667, 0.4079], ["N", 0.5, 0.5, 0.4079], ["N", 0.6667, 0.8333, 0.4079], ["N", 0.5, 0.0, 0.4079], ["N", 0.6667, 0.3333, 0.4079], ["N", 0.8333, 0.6667, 0.4079], ["N", 0.8333, 0.1667, 0.4079], ["Ga", 0.0, 0.5, 0.3672], ["Ga", 0.1667, 0.8333, 0.3672], ["Ga", 0.0, 0.0, 0.3672], ["Ga", 0.1667, 0.3333, 0.3672], ["Ga", 0.3333, 0.6667, 0.3672], ["Ga", 0.3333, 0.1667, 0.3672], ["Ga", 0.5, 0.5, 0.3672], ["Ga", 0.6667, 0.8333, 0.3672], ["Ga", 0.5, 0.0, 0.3672], ["Ga", 0.6667, 0.3333, 0.3672], ["Ga", 0.8333, 0.6667, 0.3672], ["Ga", 0.8333, 0.1667, 0.3672], ["N", 0.1667, 0.6667, 0.3539], ["N", 0.3333, 1.0, 0.3539], ["N", 0.1667, 0.1667, 0.3539], ["N", 0.3333, 0.5, 0.3539], ["N", 0.5, 0.8333, 0.3539], ["N", 0.5, 0.3333, 0.3539], ["N", 0.6667, 0.6667, 0.3539], ["N", 0.8333, 1.0, 0.3539], ["N", 0.6667, 0.1667, 0.3539], ["N", 0.8333, 0.5, 0.3539], ["N", 0.0, 0.8333, 0.3539], ["N", 1.0, 0.3333, 0.3539], ["H", 0.3333, 1.0, 0.3327], ["H", 0.1667, 0.1667, 0.3327], ["H", 0.3333, 0.5, 0.3327], ["H", 0.5, 0.8333, 0.3327], ["H", 0.6667, 0.6667, 0.3327], ["H", 0.6667, 0.1667, 0.3327], ["H", 0.8333, 0.5, 0.3327], ["H", 0.0, 0.8333, 0.3327], ["H", 1.0, 0.3333, 0.3327], ["Ga", 0.9994, 0.4994, 0.0015], ["Ga", 0.1628, 0.8305, 0.0011], ["Ga", 0.994, 0.9986, 0.0031], ["Ga", 0.1631, 0.3358, 0.9992], ["Ga", 0.3289, 0.6662, 0.0002], ["Ga", 0.3273, 0.1637, 0.9997], ["Ga", 0.4988, 0.4992, 0.0007], ["Ga", 0.6556, 0.8296, 0.9983], ["Ga", 0.4939, 0.9959, 0.9979], ["Ga", 0.6657, 0.3333, 0.9999], ["Ga", 0.8291, 0.6677, 0.9993], ["Ga", 0.833, 0.1686, 0.9978], ["N", 0.1643, 0.6667, 0.0142], ["N", 0.3312, 0.0003, 0.013], ["N", 0.1636, 0.169, 0.0132], ["N", 0.3319, 0.4997, 0.0131], ["N", 0.4947, 0.8322, 0.0131], ["N", 0.496, 0.3285, 0.013], ["N", 0.6625, 0.6687, 0.0132], ["N", 0.8244, 0.9975, 0.0122], ["N", 0.6635, 0.1642, 0.0115], ["N", 0.8322, 0.5015, 0.0133], ["N", 0.9949, 0.8311, 0.0141], ["N", 0.9968, 0.33, 0.0138], ["Ga", 0.1667, 0.6668, 0.0543], ["Ga", 0.3339, 0.0004, 0.0536], ["Ga", 0.1671, 0.1681, 0.0539], ["Ga", 0.3331, 0.5, 0.0537], ["Ga", 0.4995, 0.8334, 0.0536], ["Ga", 0.4995, 0.3323, 0.0537], ["Ga", 0.6664, 0.6677, 0.0537], ["Ga", 0.8309, 0.9997, 0.0534], ["Ga", 0.6663, 0.166, 0.0529], ["Ga", 0.8334, 0.5007, 0.0538], ["Ga", 0.999, 0.8321, 0.0543], ["Ga", 0.9996, 0.3322, 0.0539], ["N", 0.0, 0.5, 0.0673], ["N", 0.1667, 0.8333, 0.0673], ["N", 0.0, 0.0, 0.0673], ["N", 0.1667, 0.3333, 0.0673], ["N", 0.3333, 0.6667, 0.0673], ["N", 0.3333, 0.1667, 0.0673], ["N", 0.5, 0.5, 0.0673], ["N", 0.6667, 0.8333, 0.0673], ["N", 0.5, 0.0, 0.0673], ["N", 0.6667, 0.3333, 0.0673], ["N", 0.8333, 0.6667, 0.0673], ["N", 0.8333, 0.1667, 0.0673], ["Ga", 0.0, 0.5, 0.108], ["Ga", 0.1667, 0.8333, 0.108], ["Ga", 0.0, 0.0, 0.108], ["Ga", 0.1667, 0.3333, 0.108], ["Ga", 0.3333, 0.6667, 0.108], ["Ga", 0.3333, 0.1667, 0.108], ["Ga", 0.5, 0.5, 0.108], ["Ga", 0.6667, 0.8333, 0.108], ["Ga", 0.5, 0.0, 0.108], ["Ga", 0.6667, 0.3333, 0.108], ["Ga", 0.8333, 0.6667, 0.108], ["Ga", 0.8333, 0.1667, 0.108], ["N", 0.1667, 0.6667, 0.1213], ["N", 0.3333, 1.0, 0.1213], ["N", 0.1667, 0.1667, 0.1213], ["N", 0.3333, 0.5, 0.1213], ["N", 0.5, 0.8333, 0.1213], ["N", 0.5, 0.3333, 0.1213], ["N", 0.6667, 0.6667, 0.1213], ["N", 0.8333, 1.0, 0.1213], ["N", 0.6667, 0.1667, 0.1213], ["N", 0.8333, 0.5, 0.1213], ["N", 0.0, 0.8333, 0.1213], ["N", 1.0, 0.3333, 0.1213], ["Ga", 0.1667, 0.6667, 0.1619], ["Ga", 0.3333, 1.0, 0.1619], ["Ga", 0.1667, 0.1667, 0.1619], ["Ga", 0.3333, 0.5, 0.1619], ["Ga", 0.5, 0.8333, 0.1619], ["Ga", 0.5, 0.3333, 0.1619], ["Ga", 0.6667, 0.6667, 0.1619], ["Ga", 0.8333, 1.0, 0.1619], ["Ga", 0.6667, 0.1667, 0.1619], ["Ga", 0.8333, 0.5, 0.1619], ["Ga", 0.0, 0.8333, 0.1619], ["Ga", 1.0, 0.3333, 0.1619], ["N", 0.0, 0.5, 0.1752], ["N", 0.1667, 0.8333, 0.1752], ["N", 0.0, 0.0, 0.1752], ["N", 0.1667, 0.3333, 0.1752], ["N", 0.3333, 0.6667, 0.1752], ["N", 0.3333, 0.1667, 0.1752], ["N", 0.5, 0.5, 0.1752], ["N", 0.6667, 0.8333, 0.1752], ["N", 0.5, 0.0, 0.1752], ["N", 0.6667, 0.3333, 0.1752], ["N", 0.8333, 0.6667, 0.1752], ["N", 0.8333, 0.1667, 0.1752], ["Ga", 0.0, 0.5, 0.2159], ["Ga", 0.1667, 0.8333, 0.2159], ["Ga", 0.0, 0.0, 0.2159], ["Ga", 0.1667, 0.3333, 0.2159], ["Ga", 0.3333, 0.6667, 0.2159], ["Ga", 0.3333, 0.1667, 0.2159], ["Ga", 0.5, 0.5, 0.2159], ["Ga", 0.6667, 0.8333, 0.2159], ["Ga", 0.5, 0.0, 0.2159], ["Ga", 0.6667, 0.3333, 0.2159], ["Ga", 0.8333, 0.6667, 0.2159], ["Ga", 0.8333, 0.1667, 0.2159], ["N", 0.1667, 0.6667, 0.2292], ["N", 0.3333, 1.0, 0.2292], ["N", 0.1667, 0.1667, 0.2292], ["N", 0.3333, 0.5, 0.2292], ["N", 0.5, 0.8333, 0.2292], ["N", 0.5, 0.3333, 0.2292], ["N", 0.6667, 0.6667, 0.2292], ["N", 0.8333, 1.0, 0.2292], ["N", 0.6667, 0.1667, 0.2292], ["N", 0.8333, 0.5, 0.2292], ["N", 0.0, 0.8333, 0.2292], ["N", 1.0, 0.3333, 0.2292], ["H", 0.3333, 1.0, 0.2504], ["H", 0.1667, 0.1667, 0.2504], ["H", 0.3333, 0.5, 0.2504], ["H", 0.5, 0.8333, 0.2504], ["H", 0.6667, 0.6667, 0.2504], ["H", 0.6667, 0.1667, 0.2504], ["H", 0.8333, 0.5, 0.2504], ["H", 0.0, 0.8333, 0.2504], ["H", 1.0, 0.3333, 0.2504], ["Er", 0.9982, 0.7644, 0.8392], ["Er", 0.8567, 0.3514, 0.9335], ["O", 0.6778, 0.299, 0.7177], ["O", 0.0116, 0.4574, 0.746], ["O", 0.8778, 0.0275, 0.8934], ["O", 0.9372, 0.4757, 0.8002], ["O", 0.4979, 0.6298, 0.8711], ["O", 0.4095, 0.158, 0.8347], ["O", 0.957, 0.5464, 0.8568], ["O", 0.5059, 0.0739, 0.7942], ["Ge", 0.5172, 0.882, 0.9375], ["Ge", 0.4973, 0.1473, 0.7244], ["O", 0.3922, 0.0635, 0.6968], ["O", 0.8476, 0.1747, 0.9591], ["O", 0.6746, 0.8414, 0.7222], ["O", 0.3534, 0.6869, 0.7875], ["O", 0.6671, 0.2438, 0.9002], ["O", 0.3183, 0.6671, 0.962], ["O", 0.0175, 0.5573, 0.6219], ["Ge", 0.184, 0.0498, 0.8886], ["O", 0.2277, 0.8517, 0.6201], ["Er", 0.8846, 0.3086, 0.7035], ["O", 0.2204, 0.5762, 0.8677], ["O", 0.4457, 0.4737, 0.807], ["O", 0.9866, 0.0044, 0.6224], ["O", 0.8033, 0.9473, 0.6668], ["Ge", 0.8063, 0.4454, 0.8265], ["O", 0.6212, 0.5514, 0.711], ["O", 0.268, 0.2213, 0.8963], ["Ge", 0.4416, 0.3132, 0.6404], ["Ge", 0.677, 0.5033, 0.9463], ["O", 0.8233, 0.1455, 0.6208], ["O", 0.7669, 0.2176, 0.6683], ["O", 0.2441, 0.0146, 0.776], ["O", 0.4701, 0.9735, 0.9601], ["O", 0.7986, 0.6625, 0.9616], ["Er", 0.3373, 0.8722, 0.784], ["O", 0.0792, 0.951, 0.9166], ["O", 0.6663, 0.8147, 0.6197], ["Ge", 0.1356, 0.9762, 0.951], ["O", 0.6521, 0.4353, 0.8601], ["O", 0.2149, 0.4945, 0.671], ["O", 0.9543, 0.8426, 0.699], ["O", 0.1509, 0.3152, 0.6211], ["Ge", 0.3913, 0.5552, 0.782], ["O", 0.2811, 0.966, 0.8815], ["O", 0.5129, 0.4765, 0.9631], ["Ge", 0.5845, 0.1751, 0.8236], ["O", 0.5019, 0.9953, 0.7402], ["O", 0.9859, 0.225, 0.7812], ["O", 0.5115, 0.4672, 0.6217], ["Ge", 0.7025, 0.774, 0.6516], ["O", 0.0782, 0.7402, 0.7695], ["O", 0.535, 0.0499, 0.625], ["O", 0.8097, 0.6052, 0.8207], ["O", 0.6329, 0.3425, 0.8068], ["Ge", 0.6503, 0.9724, 0.7416], ["Er", 0.8317, 0.9972, 0.9373], ["Er", 0.3383, 0.3397, 0.9338], ["O", 0.9931, 0.9913, 0.9644], ["O", 0.1479, 0.8382, 0.9634], ["Er", 0.3582, 0.9982, 0.6544], ["O", 0.2962, 0.6402, 0.6217], ["O", 0.2834, 0.1436, 0.9601], ["O", 0.6815, 0.9477, 0.7753], ["Ge", 0.1822, 0.5219, 0.9448], ["O", 0.5399, 0.6175, 0.7601], ["O", 0.5499, 0.423, 0.9162], ["Ge", 0.8884, 0.9523, 0.8628], ["O", 0.974, 0.9654, 0.7535], ["O", 0.0669, 0.9866, 0.8597], ["O", 0.3345, 0.1555, 0.6216], ["O", 0.5329, 0.0259, 0.8497], ["O", 0.0223, 0.1956, 0.6685], ["O", 0.0892, 0.7353, 0.6652], ["Ge", 0.5561, 0.6569, 0.7251], ["Er", 0.6113, 0.5848, 0.841], ["O", 0.7575, 0.2674, 0.8387], ["Ge", 0.1879, 0.3377, 0.6559], ["Er", 0.4162, 0.2462, 0.789], ["Ge", 0.6732, 0.215, 0.6399], ["O", 0.7993, 0.687, 0.6526], ["O", 0.6368, 0.8428, 0.9587], ["Ge", 0.908, 0.0799, 0.6414], ["O", 0.8039, 0.5405, 0.7534], ["O", 0.8619, 0.5399, 0.6959], ["Er", 0.9238, 0.011, 0.7113], ["O", 0.9333, 0.3132, 0.8882], ["O", 0.2963, 0.5008, 0.9175], ["Ge", 0.0797, 0.3364, 0.7548], ["O", 0.3275, 0.3149, 0.6661], ["O", 0.0206, 0.4839, 0.9642], ["O", 0.2564, 0.4097, 0.764], ["O", 0.8321, 0.0309, 0.8387], ["Ge", 0.3663, 0.6272, 0.8903], ["O", 0.6567, 0.0003, 0.9158], ["O", 0.5427, 0.6765, 0.6691], ["Ge", 0.3553, 0.9879, 0.8488], ["Ge", 0.9294, 0.7074, 0.6776], ["Ge", 0.6634, 0.3957, 0.8941], ["Ge", 0.047, 0.4897, 0.88], ["Ge", 0.3765, 0.6549, 0.6768], ["O", 0.334, 0.7802, 0.6659], ["Ge", 0.175, 0.6861, 0.6374], ["O", 0.4066, 0.7789, 0.9098], ["O", 0.8114, 0.7736, 0.8574], ["O", 0.7356, 0.3498, 0.6164], ["Ge", 0.0647, 0.9023, 0.773], ["O", 0.8014, 0.513, 0.9169], ["O", 0.0736, 0.5343, 0.9165], ["Er", 0.7393, 0.1214, 0.8763], ["O", 0.9809, 0.8891, 0.8049], ["O", 0.0488, 0.2607, 0.7218], ["O", 0.3969, 0.6389, 0.7131], ["O", 0.1823, 0.3659, 0.9604], ["Er", 0.8768, 0.0203, 0.7941], ["O", 0.2388, 0.855, 0.8267], ["O", 0.7846, 0.1054, 0.7227], ["O", 0.4594, 0.2434, 0.7473], ["Ge", 0.7246, 0.4803, 0.7209], ["O", 0.5403, 0.2488, 0.6571], ["O", 0.6928, 0.3613, 0.9617], ["Ge", 0.9557, 0.5524, 0.7679]]}, "definitions": "The barrier for holes is the channel's valence edge less the insulator's, and that for electrons is the insulator's conduction edge less the channel's. By our own rule, the glass's valence edge passes over one filled level for every 20 anions, which in oxides usually puts it 0.2 to 0.7 eV under the highest, and with nitrogen can put it further. Its conduction edge passes over up to as many empty levels that are spread over fewer than ten atoms.", "run_times": ["r²SCAN and HSE06 on the channel's crystal in our DFT code (4 atoms): 11 s on 16 vCPUs (Intel Xeon).", "melt, quench and vibrations of the glass with PET-MAD, 6 runs (114 atoms): 1,905 to 2,795 s each on 4 vCPUs (AMD EPYC).", "r²SCAN relaxation of the glass in our DFT code, 6 runs (114 atoms): 158 to 923 s each on 16 vCPUs (AMD EPYC, Intel Xeon).", "levels of the glass in our DFT code, once with HSE06 and twice with dielectric-dependent PBE0, 6 runs (114 atoms): 340 to 651 s each on 16 vCPUs (AMD EPYC, Intel Xeon).", "melt and quench of the insulator on the channel with PET-MAD, 10 runs (291 atoms): 856 to 1,694 s each on 16 vCPUs (AMD EPYC, Intel Xeon).", "r²SCAN relaxation of the stack in our DFT code, 10 runs (381 atoms): 420 to 1,597 s each on 16 vCPUs (AMD EPYC, Intel Xeon)."]}